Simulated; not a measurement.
{"formula": "Mg4ZrPt5", "space_group": "P4/mmm", "property": "Bader charges", "method": {"name": "r²SCAN, with Bader's analysis of the density", "program": "our DFT code", "known_error": "In our tests on over 100 crystals, our DFT code's and VASP's mean charges of an element differed by 0.01 e in the median, and by about 0.3 e at most, in perchlorates, where our DFT code's match a calculation with all the electrons."}, "notes": ["Sites are numbered by element in the order of the structure's list, and are given only where an element's atoms differ by 0.05 e or more.", "A Bader charge is not an oxidation state: in a salt it's usually smaller, and in an alloy it also counts how the atoms share the space.", "Our own script averages the atoms' charges, and gives any maximum of the density on a bond between two like atoms of a non-metal or metalloid to those atoms.", "Electrons between the atoms, as in an electride, count as an atom's unless the density has a maximum there.", "The values leave out spin–orbit coupling."], "caution": "The crystal's structure or ground state is in some doubt; see the notes after the results.", "values": {"mean_charges_e": {"Mg": 1.62, "Zr": 1.61, "Pt": -1.62}, "charges_of_unlike_sites_e": {"Pt1": -1.64, "Pt2": -1.56, "Pt3": -1.67}, "mean_basin_volumes_Å3": {"Mg": 5.1, "Zr": 13.0, "Pt": 25.3}}, "structure": {"cell": {"a": 3.026, "c": 17.49}, "sites": [["Mg", "2g", 0, 0, 0.21], ["Mg", "2g", 0, 0, 0.4032], ["Zr", "1a", 0, 0, 0], ["Pt", "1d", 0.5, 0.5, 0.5], ["Pt", "2h", 0.5, 0.5, 0.1095], ["Pt", "2h", 0.5, 0.5, 0.3058]], "relaxed_in": "r²SCAN", "starting_structure": "a calculated one from the Alexandria database"}, "ground_state": {"method": "r²SCAN", "program": "our DFT code", "energy_above_hull_meV_per_atom": 42, "magnetic_order": "antiferromagnetic", "kind_of_order_is_decided_in_this_method": false}, "notes_on_the_results": {"notes": ["The remaining notes are on the crystal's structure and ground state.", "The magnetic order is undecided, since the lowest states are too close to rank with confidence. DFT often gives a metal weak moments that the real one lacks, so this one's may not be real."]}, "run_times": {"this_property": ["Our DFT code, r²SCAN single point with Bader charges (20 atoms, 256 k-points, spin-polarised): 29 s on 16 vCPUs (AMD EPYC)."]}}